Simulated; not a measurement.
{"formula": "Hf5Al3N", "space_group": "P6_3/mcm", "property": "surface energy and work function", "of": {"face": "(0 0 0 1)", "termination": "half a plane of Hf2N, with Hf3Al3 at 1.41 Å beneath it as cut"}, "method": {"name": "r²SCAN on a slab", "program": "dft", "known_error": "In our r²SCAN tests, work functions were 0.2 eV too low on average and up to 0.7 (37 faces of 16 crystals), and five elements' mean surface energies within 21% of measurement; compounds' are untested."}, "notes": ["The surface stress is rough: in our test on one face of a metal, it went from 0.8 to 1.9 N/m with the mesh and the thickness.", "The cut leaves half of one plane on each side, and a face that ends in a whole plane can have very different values.", "The cut breaks 24.9 Hf–Hf (2.83 to 3.51 Å), 21.4 Hf–Al (2.83 to 3.17 Å), 5.3 Al–Al (3.22 Å) and 5.3 Hf–N (2.30 Å) bonds per nm², for the two new faces together.", "The slab is bare and stoichiometric. A learned potential (PET-OMat) chose its cut and starting positions, from which r²SCAN relaxed it, with its middle held. A reconstruction may have been missed, and no other thickness was tried.", "The values leave out spin–orbit coupling."], "values": {"surface_energy_J_per_m2": 2.12, "work_function_eV": 3.65, "tensile_surface_stress_averaged_over_directions_N_per_m": 0.8, "outer_atoms_move_out_from_slab_middle_A": {"Hf": 0.08, "N": -0.44}}, "structure": {"cell": {"a": 8.053, "c": 5.651}, "sites": [["Hf", "4d", "1/3", "2/3", 0], ["Hf", "6g", 0.225, 0, 0.25], ["Al", "6g", 0.5962, 0, 0.25], ["N", "2b", 0, 0, 0]], "relaxed_in": "r²SCAN", "starting_structure": "a calculated one from the Materials Project", "slab": {"atoms": 72, "thickness_A": 11.3, "surface_cell": {"a": 8.05, "b": 13.95, "gamma": 90.0}}}, "ground_state": {"method": "r²SCAN", "program": "dft", "energy_above_hull_meV_per_atom": 50, "magnetic_order": "none"}, "notes_on_the_results": {"notes": ["Another cut of this face gives 2.24 J/m², as the mean of its two sides.", "Another cut of this face gives 2.11 J/m², as the mean of its two sides."]}, "run_times": {"this_property": ["The learned potential PET-OMat, first guess at the structure, which DFT may not use (18 atoms): 7 s on 4 vCPUs (AMD EPYC).", "The learned potential PET-OMat, screening and relaxations of candidate slabs, 4 runs (at most 112 atoms): from 95 s (1 face) to 4.1 min (12 faces) on 16 vCPUs (AMD EPYC), summing to 9.3 min.", "r²SCAN relaxation in a fixed cell, 6 runs (cell with vacuum): from 27 s (36 atoms, 25 k-points, 5 steps) to 8.5 min (108 atoms, 15 k-points, 7 steps) on 16 vCPUs (AMD EPYC), summing to 17 min.", "r²SCAN single point, 11 runs: from 12 s (18 atoms, 588 k-points) to 7.7 min (108 atoms, 28 k-points, cell with vacuum) on 16 vCPUs (AMD EPYC), summing to 21 min.", "Together these used 13 vCPU-hours.", "These runs were for 6 cuts of its faces together."]}}